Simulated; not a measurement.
{"title": "Co-reactant's ligand exchange, on β-Si₃N₄(0001) with 6.0 NH₂ and 6.0 NH per nm²: first SiH₂(NEt₂)₂ binds at N–H and loses NEt₂ as HNEt₂; and in this step NH₃ replaces the grafted group's NEt₂ with NH₂, releasing HNEt₂, helped by one NH₃ from the gas, which passes the proton on", "sort": "co-reactant's ligand exchange", "process": "Steps of this sort occur in a co-reactant's half-cycle of atomic layer deposition. These molecules and this surface are one of many combinations that were calculated for comparison, and need not be a working process.", "equation": "N–SiH₂(NEt₂)* + NH₃ + NH₃ → N–SiH₂(NH₂)* + HNEt₂ + NH₃", "notation": "A star marks what is bound to the surface. The atoms before a grafted atom count the surface's hydrogens that its ligands have taken, and it may be bonded to more. NEt₂ is diethylamido. Energies from the gas include the helping molecule's own adsorption.", "surface": "β-Si₃N₄(0001) with 6.0 NH₂ and 6.0 NH per nm², carrying the product of N–H* + SiH₂(NEt₂)₂ → N–SiH₂(NEt₂)* + HNEt₂. Its Si atom is bonded to one NH of the face's own", "molecules": ["SiH₂(NEt₂)₂, bis(diethylamino)silane (BDEAS)", "NH₃, ammonia", "HNEt₂, diethylamine"], "series": [{"series": "on β-Si₃N₄(0001) with 6.0 NH₂ and 6.0 NH per nm²: first SiH₂L₂ binds at N–H and loses L as HL; and in this step NH₃ replaces the grafted group's L with NH₂, releasing HL, helped by one NH₃ from the gas, which passes the proton on", "what_changes": "the ligand L", "here": "NEt₂"}, {"series": "on β-Si₃N₄(0001) with 6.0 NH₂ and 6.0 NH per nm²: first SiH₂(NEt₂)₂ binds at N–H and loses NEt₂ as HNEt₂; and in this step NH₃ replaces the grafted group's NEt₂ with NH₂, releasing HNEt₂, with or without a helper, whose own adsorption counts in energies from the gas", "what_changes": "the helping molecule", "here": "one NH₃ from the gas, which passes the proton on"}], "method": {"slab": "The slab was cut from the bulk crystal, with five atomic planes. Its lowest layers are held at the bulk's places, and their cut bonds are capped with H. Its top was annealed with the learned potential PET-MAD-S 1.6, and r²SCAN+rVV10 then chose among several forms. The cell has r²SCAN+rVV10's own lattice constants. The crystal's own narrow channels run straight through the slab, to its held back. For this record DFT relaxed all but the 60 held atoms of the slab's 176 (Si₄₆C₄H₅₆N₇₀), in a periodic cell of 13.16 by 13.16 Å at 120° (1.50 nm²) that is 27.5 Å high. Any DFT that went into making the slab beforehand, as for its lattice constants, was done in our DFT code, another plane-wave PAW code.", "dft": "Plane-wave PAW DFT in VASP 6.6.1, with a cutoff of 500 eV, the Γ point alone, Gaussian smearing of 0.01 eV and a dipole correction. Each gas is one molecule in a box, at the same cutoff. The PAW datasets are VASP's C_GW_new, H_GW, N_GW_new and Si, whose projectors are applied in real space on slabs. Structures were converged on r²SCAN+rVV10's own forces, to 0.03 eV/Å unless a doubt says otherwise, by our optimiser, in which a learned potential only chooses the next point. Each energy is then a single point from a fresh start, with its total moment held at a whole number. Where a closed shell on a slab had orbitals that polarise easily, or a narrow gap, a start with opposed moments was tried too, and a triplet if that won, if the gap was narrow or, in r²SCAN+rVV10, if one atom had filled and empty levels close together. A molecule with a small gap was tried at other total moments. Other methods began from r²SCAN+rVV10's moments, and on a slab kept an open shell's total. The lowest state is given, and that search can miss a lower one. The values in HSE06-D3(BJ), rev-vdW-DF2 and RPBE are such single points on r²SCAN+rVV10's structures, and not those methods' own minima or saddles. RPBE has no dispersion term, so can put a state that dispersion binds, as it does a large adsorbed molecule, far too high. Short launches in RPBE start each run, seed its spins, and print the charges of r²SCAN+rVV10's orbitals, which they then hold still. Their energies and forces, of which VASP can warn, aren't used.", "search": "Paths were searched with the potential PET-MAD (PET-MAD-S 1.6, learned from r²SCAN without spin), with D3(BJ) added. From 1 choice of reacting atoms it relaxed 288 poses with the bonds half made, tried to climb from 34 of them to saddles, and drove the bonds from 20 other starts, and found 54 paths, repeats included. A second learned potential made 151 further searches for saddles and relaxed 200 poses of the adsorbed gas. 6 of the lowest paths were then tried in DFT. The record gives one that runs downhill from the gas if there is one, and otherwise the lowest, preferring those without side reactions. Each saddle has a negative curvature in DFT, and was followed down on both sides. A lower path, or another reaction altogether, may exist. Any barrier between the gas and the path's start wasn't searched for in DFT.", "clusters": "A value “on a cluster” is the slab's in HSE06-D3(BJ), plus the named method's less HSE06-D3(BJ)'s on C4H20N4Si, which is cut from each structure around the reacting atoms, with H on its 1 cut bonds. A gas is its own cluster. Those runs are PySCF's, all-electron and scalar-relativistic (X2C), with density fitting and no counterpoise correction. The functionals are in x2c-TZVPPall with added diffuse functions, and the VV10 and rVV10 terms are evaluated on densities that were converged without them. CCSD(T) is on restricted Hartree–Fock orbitals in x2c-TZVPPall, with a frozen core, and without the empty natural orbitals that MP2 and HSE06 hardly fill. MP2 adds those orbitals and the step to x2c-QZVPPall with diffuse functions, without extrapolating. Whatever the cluster leaves out, such as most of a molecule's binding by dispersion, stays the hybrid's. As a test of the cut, the change from r²SCAN+rVV10 to HSE06-D3(BJ) in the barrier differs by 0.01 eV between cluster and slab, or 1% of that value. In six other cases, ωB97M-V's values on a cluster lay a mean 0.07 eV (6%) from its values on the whole slab in our DFT code, mostly binding more, and 0.19 eV (25%) for one adsorption.", "zero_point_terms": "They are harmonic, from the vibrations of 20 atoms at and around the reacting bonds, with all the others held. Each is for r²SCAN+rVV10's own states, and needn't suit a method whose value is between others. None is given for a value whose free molecule isn't wholly among those atoms. DFT's are from central differences of 0.03 Å, which soften the turning of an X–H, so that a free H₂'s or HF's reads up to about 200i cm⁻¹. "}, "known_errors": ["This sort of step missed our check against measurements. Against 4 measured apparent activation energies, of silanes with silica's OH and of water with Al–CH₃, with zero-point terms added, r²SCAN+rVV10 was off by 0.27 eV on average (31% of their mean size), and too low in 2. On the same structures the error was 0.26 eV (30%) in HSE06-D3(BJ), 0.28 eV (33%) in rev-vdW-DF2, 0.48 eV (56%) in RPBE. Of 5 differences over 0.3 eV between those cases, r²SCAN+rVV10 had the right sign in 3, and was off by 0.45 eV (55%) on average. One reference was measured in supercritical CO₂, and one is our slope through two measured rates. No barrier of a metal precursor, or on a nitride, was checked. As a rough test of energies, one molecule's ligand exchanges in r²SCAN+rVV10 released this share of a whole cycle's measured heat, which includes the film's condensation: 72% for Al₂O₃. These checks, and any counts of repeated searches, are from calculations in our DFT code, another code. On our DFT code's structures for 81 cases, VASP's barriers and energies differed from that code's by a mean 0.016 eV in r²SCAN+rVV10 (1.4% of their mean size), by 0.009 eV or less in HSE06-D3(BJ) and RPBE (under 1%), and by 0.031 eV in rev-vdW-DF2 (3%). In the 38 quickest of 64 cases that were repeated whole, r²SCAN+rVV10's values differed by a median 0.013 eV (1%). But three of those searches ended with another path or site, and had values up to fourfold, or 1.5 eV, apart.", "In 97 random steps of this kind, searched with one potential, a second search with twice the tries found a path more than 0.1 eV lower, or one with no barrier, in 16, where barriers averaged 0.9 eV. Three slower ones hadn't ended, and neither search can find a mechanism that wasn't among its routes.", "In our DFT code, a finer k-mesh moved barriers and reaction energies by under 0.01 eV on average (under 1%), and by 0.17 eV at most.", "Energies are electronic ones, extrapolated to no smearing, with no zero-point, thermal or entropy terms and no spin–orbit coupling. They hold for this slab and coverage, and the slab's size wasn't varied for this case."], "reacting_bonds": {"site_and_mechanism": "at the grafted Si, with NH₃ passing the proton on", "bonds_to_form": ["H178–N181", "H182–N164", "Si159–N177"], "bonds_to_break": ["N181–H182", "N177–H178"], "bonds_free_to_break_or_stay": ["Si159–N164"]}, "outcome": "Two saddles were found on the path.", "values": [{"quantity": "barrier", "definition": "The energy of saddle 2 less that of the adsorbed complex. It's the path's largest rise from a minimum to a later saddle. The path itself starts 0.29 eV above the latter, and no barrier between those two was calculated.", "eV": {"r²SCAN+rVV10": 1.13, "CCSD(T) on a cluster": 1.44, "HSE06-D3(BJ)": 1.23, "rev-vdW-DF2": 1.13, "RPBE": 1.49, "ωB97M-V on a cluster": 1.42}, "agreement": "The slab's 3 methods with dispersion span 0.10 eV, or 9% of r²SCAN+rVV10's value.", "zero_point_term_to_add_eV": {"r²SCAN+rVV10": -0.01}}, {"quantity": "saddle's energy from the gas", "definition": "The energy of saddle 2 less that of the reactants apart. It's negative where the saddle lies below the gas's level.", "eV": {"r²SCAN+rVV10": 0.43, "CCSD(T) on a cluster": 0.78, "HSE06-D3(BJ)": 0.53, "rev-vdW-DF2": 0.47, "RPBE": 1.33, "ωB97M-V on a cluster": 0.76}, "agreement": "The slab's 3 methods with dispersion agree on the sign, and span 0.10 eV, or 23% of r²SCAN+rVV10's value. RPBE, without dispersion, has the same sign as r²SCAN+rVV10.", "zero_point_term_to_add_eV": {"r²SCAN+rVV10": 0.1}}, {"quantity": "reverse barrier", "definition": "The energy of saddle 2 less that of the path's end. It's the largest such rise on the way back from the path's end.", "eV": {"r²SCAN+rVV10": 1.05, "CCSD(T) on a cluster": 1.35, "HSE06-D3(BJ)": 1.16, "rev-vdW-DF2": 1.05, "RPBE": 1.54, "ωB97M-V on a cluster": 1.37}, "agreement": "The slab's 3 methods with dispersion span 0.11 eV, or 10% of r²SCAN+rVV10's value.", "zero_point_term_to_add_eV": {"r²SCAN+rVV10": -0.03}}, {"quantity": "adsorption energy", "definition": "The energy of the adsorbed complex less that of the reactants apart. It's negative where the gas binds, before it reacts. Only places near the reacting sites were searched.", "eV": {"r²SCAN+rVV10": -0.7, "CCSD(T) on a cluster": -0.66, "HSE06-D3(BJ)": -0.7, "rev-vdW-DF2": -0.66, "RPBE": -0.17, "ωB97M-V on a cluster": -0.67}, "agreement": "The slab's 3 methods with dispersion agree on the sign, and span 0.04 eV, or 6% of r²SCAN+rVV10's value. RPBE, without dispersion, has the same sign as r²SCAN+rVV10.", "zero_point_term_to_add_eV": {"r²SCAN+rVV10": 0.11}}, {"quantity": "reaction energy", "definition": "The energy of the products apart less that of the reactants apart. It's negative where the step releases energy. The surface after was relaxed from this path's end, and may not be in its lowest form.", "eV": {"r²SCAN+rVV10": 0.14, "CCSD(T) on a cluster": 0.17, "HSE06-D3(BJ)": 0.15, "rev-vdW-DF2": 0.13, "RPBE": -0.37, "ωB97M-V on a cluster": 0.15}, "agreement": "The slab's 3 methods with dispersion agree on the sign, and span 0.02 eV, or 14% of r²SCAN+rVV10's value. RPBE, without dispersion, has the opposite sign to r²SCAN+rVV10."}, {"quantity": "reaction energy before anything leaves", "definition": "The energy of the path's end less that of the reactants apart.", "eV": {"r²SCAN+rVV10": -0.62, "CCSD(T) on a cluster": -0.57, "HSE06-D3(BJ)": -0.63, "rev-vdW-DF2": -0.58, "RPBE": -0.22, "ωB97M-V on a cluster": -0.61}, "agreement": "The slab's 3 methods with dispersion agree on the sign, and span 0.05 eV, or 8% of r²SCAN+rVV10's value. RPBE, without dispersion, has the same sign as r²SCAN+rVV10.", "zero_point_term_to_add_eV": {"r²SCAN+rVV10": 0.13}}, {"quantity": "desorption energy of what leaves", "definition": "The energy of the products apart less that of the path's end. It includes the surface's relaxation afterwards, and no barrier to it was searched for.", "eV": {"r²SCAN+rVV10": 0.76, "CCSD(T) on a cluster": 0.75, "HSE06-D3(BJ)": 0.77, "rev-vdW-DF2": 0.72, "RPBE": -0.15, "ωB97M-V on a cluster": 0.76}, "agreement": "The slab's 3 methods with dispersion agree on the sign, and span 0.05 eV, or 7% of r²SCAN+rVV10's value. RPBE, without dispersion, has the opposite sign to r²SCAN+rVV10."}], "rate_constants": {"about": "log₁₀ of rates in s⁻¹ over one saddle at one site, by harmonic transition-state theory. Each takes its method's energies, and r²SCAN+rVV10's quantum vibrations of the atoms that the zero-point terms cover, with those under 50 cm⁻¹ raised to that. The spread is that of the methods with dispersion. It isn't the whole error, since tunnelling, other paths, anharmonic motion and the other atoms' entropy are left out. None is given where a barrier is too low for the theory, or from a molecule that the method binds by under 3kT. They haven't been checked against measurements, and aren't rates of growth or etching.", "tables": [{"of": "From the adsorbed complex over saddle 2. The molecule can desorb instead, so this doesn't rank gases by how readily they react.", "rates": [{"celsius": 100, "log10_per_second": {"r²SCAN+rVV10": -5.7, "CCSD(T) on a cluster": -9.8, "HSE06-D3(BJ)": -7.0, "rev-vdW-DF2": -5.6, "RPBE": null, "ωB97M-V on a cluster": -9.6}, "spread_in_decades": 4.2}, {"celsius": 200, "log10_per_second": {"r²SCAN+rVV10": -2.8, "CCSD(T) on a cluster": -6.0, "HSE06-D3(BJ)": -3.9, "rev-vdW-DF2": -2.7, "RPBE": null, "ωB97M-V on a cluster": -5.9}, "spread_in_decades": 3.3}, {"celsius": 300, "log10_per_second": {"r²SCAN+rVV10": -1.0, "CCSD(T) on a cluster": -3.6, "HSE06-D3(BJ)": -1.8, "rev-vdW-DF2": -0.9, "RPBE": null, "ωB97M-V on a cluster": -3.5}, "spread_in_decades": 2.7}, {"celsius": 400, "log10_per_second": {"r²SCAN+rVV10": 0.3, "CCSD(T) on a cluster": -2.0, "HSE06-D3(BJ)": -0.4, "rev-vdW-DF2": 0.4, "RPBE": null, "ωB97M-V on a cluster": -1.8}, "spread_in_decades": 2.4}]}, {"of": "Backwards from the path's end over saddle 2. The molecule can desorb instead, so this doesn't rank gases by how readily they react.", "rates": [{"celsius": 100, "log10_per_second": {"r²SCAN+rVV10": -3.8, "CCSD(T) on a cluster": -7.9, "HSE06-D3(BJ)": -5.3, "rev-vdW-DF2": -3.9, "RPBE": null, "ωB97M-V on a cluster": -8.2}, "spread_in_decades": 4.4}, {"celsius": 200, "log10_per_second": {"r²SCAN+rVV10": -1.2, "CCSD(T) on a cluster": -4.4, "HSE06-D3(BJ)": -2.4, "rev-vdW-DF2": -1.3, "RPBE": null, "ωB97M-V on a cluster": -4.6}, "spread_in_decades": 3.4}, {"celsius": 300, "log10_per_second": {"r²SCAN+rVV10": 0.5, "CCSD(T) on a cluster": -2.2, "HSE06-D3(BJ)": -0.5, "rev-vdW-DF2": 0.4, "RPBE": null, "ωB97M-V on a cluster": -2.3}, "spread_in_decades": 2.8}, {"celsius": 400, "log10_per_second": {"r²SCAN+rVV10": 1.7, "CCSD(T) on a cluster": -0.6, "HSE06-D3(BJ)": 0.8, "rev-vdW-DF2": 1.6, "RPBE": null, "ωB97M-V on a cluster": -0.7}, "spread_in_decades": 2.4}]}]}, "notes": ["Where two minima follow each other on the path, the saddle between them wasn't located. They can differ in conformation or in bonding.", "A separate search over sites and conformers found no product of this equation alone that lies more than 0.05 eV below this path's.", "HSE06-D3(BJ)'s exact exchange is on VASP's coarser grid (PRECFOCK = Fast). "], "states": {"about": "All of these are r²SCAN+rVV10's, unless a key names another method. An atom's number is its place in the cell, and a bonded neighbour is any atom within about 1.3 times the sum of the covalent radii, which at a saddle can be a mere contact. Energies count from the surface before the step, with any arriving gas far away. An imaginary wavenumber is from DFT's curvature along a direction that the optimiser's model gave, so its size is roughly a lower limit. Stiff vibrations are the harmonic ones above 1300 cm⁻¹, of the atoms around the reacting bonds alone. A slab's gap and edges are those of the whole thin slab at its k-points, surface states and underside included, so they aren't the material's own. Where a molecule has no bound empty level, its LUMO is a state of its box. The dipole is the whole cell's, and is positive where its positive end is on top. Bader's charges are from VASP's smooth valence density, in basins that critic2 found, and in tests lay up to 0.23 e from those of our DFT code (about 6% of Si's, and 10% of H's). ", "in_order": [{"state": "the surface before the step", "is": "a minimum", "lengths_Å": {"Si159–N164": 1.73}, "bonded_neighbours_Å": {"Si159": "H160 1.49, H161 1.50, N134 1.70, N164 1.73", "N164": "C163 1.46, C165 1.46, Si159 1.73"}, "bader_charges_e": {"Si159": 2.87, "N164": -1.54}, "gap_eV": {"r²SCAN+rVV10": 3.79, "HSE06-D3(BJ)": 4.2}, "band_edges_from_the_vacuum_eV": {"r²SCAN+rVV10": {"highest_filled": -4.36, "lowest_empty": -0.57}, "HSE06-D3(BJ)": {"highest_filled": -4.97, "lowest_empty": -0.77}}, "dipole_e_Å": 0.66}, {"state": "the first arriving gas", "is": "a molecule of NH₃", "lengths_Å": {"N177–H178": 1.01}, "stiff_vibrations_per_cm": [1663, 1665, 3449, 3570, 3574], "bonded_neighbours_Å": {"N177": "H179 1.01, H178 1.01, H180 1.01", "H178": "N177 1.01"}, "bader_charges_e": {"N177": -1.23, "H178": 0.41}, "homo_lumo_gap_eV": {"r²SCAN+rVV10": 6.21, "HSE06-D3(BJ)": 6.75}}, {"state": "the second arriving gas", "is": "a molecule of NH₃", "lengths_Å": {"N181–H182": 1.01}, "stiff_vibrations_per_cm": [1663, 1665, 3449, 3570, 3574], "bonded_neighbours_Å": {"N181": "H183 1.01, H182 1.01, H184 1.01", "H182": "N181 1.01"}, "bader_charges_e": {"N181": -1.23, "H182": 0.41}, "homo_lumo_gap_eV": {"r²SCAN+rVV10": 6.21, "HSE06-D3(BJ)": 6.75}}, {"state": "the adsorbed complex", "is": "a minimum off the path, the lowest that was found with the gas whole, which may lie at another site", "energy_eV": -0.7, "lengths_Å": {"H178–N181": 2.14, "N181–H182": 1.02, "N177–H178": 1.03, "H182–N152": 2.31, "N177–H149": 2.37}, "bonded_neighbours_Å": {"H149": "N143 1.02", "N152": "H158 1.01, H155 1.02, Si93 1.74", "N177": "H179 1.02, H180 1.02, H178 1.03", "H178": "N177 1.03", "N181": "H183 1.02, H184 1.02, H182 1.02", "H182": "N181 1.02"}, "bader_charges_e": {"H149": 0.47, "N152": -1.67, "N177": -1.29, "H178": 0.48, "N181": -1.27, "H182": 0.45, "sum over the atoms from the gas": 0.0}, "gap_eV": {"r²SCAN+rVV10": 3.57, "HSE06-D3(BJ)": 4.0}, "dipole_e_Å": 0.78}, {"state": "the path's start", "is": "a minimum", "energy_eV": -0.41, "lengths_Å": {"H178–N181": 2.32, "H182–N164": 3.95, "Si159–N177": 2.88, "N181–H182": 1.02, "N177–H178": 1.02, "Si159–N164": 1.76}}, {"state": "saddle 1", "is": "a saddle", "energy_eV": -0.22, "lengths_Å": {"H178–N181": 2.22, "H182–N164": 2.54, "Si159–N177": 2.18, "N181–H182": 1.02, "N177–H178": 1.02, "Si159–N164": 1.78}, "angles_deg": {"H182–N181–H178": 94, "N177–H178–N181": 145, "N181–H182–N164": 159, "Si159–N164–H182": 76, "H178–N177–Si159": 101, "N164–Si159–N177": 143}, "bonded_neighbours_Å": {"Si159": "H160 1.51, H161 1.51, N134 1.74, N164 1.78, N177 2.18", "N164": "C165 1.45, C163 1.46, Si159 1.78", "N177": "H179 1.02, H178 1.02, H180 1.03, Si159 2.18", "H178": "N177 1.02", "N181": "H184 1.01, H183 1.01, H182 1.02", "H182": "N181 1.02"}, "bader_charges_e": {"Si159": 2.9, "N164": -1.5, "N177": -1.42, "H178": 0.48, "N181": -1.26, "H182": 0.44}, "gap_eV": {"r²SCAN+rVV10": 3.73, "HSE06-D3(BJ)": 4.13}, "dipole_e_Å": 0.71}, {"state": "intermediate 1", "is": "a minimum", "energy_eV": -0.26, "lengths_Å": {"H178–N181": 2.07, "H182–N164": 2.26, "Si159–N177": 2.03, "N181–H182": 1.02, "N177–H178": 1.03, "Si159–N164": 1.77}}, {"state": "saddle 2", "is": "a saddle", "energy_eV": 0.43, "lengths_Å": {"H178–N181": 1.16, "H182–N164": 1.52, "Si159–N177": 1.83, "N181–H182": 1.16, "N177–H178": 1.5, "Si159–N164": 1.89}, "angles_deg": {"H182–N181–H178": 94, "N177–H178–N181": 159, "N181–H182–N164": 162, "Si159–N164–H182": 94, "H178–N177–Si159": 97, "N164–Si159–N177": 112}, "imaginary_wavenumber_per_cm": 656, "bonded_neighbours_Å": {"Si159": "H160 1.53, H161 1.56, N134 1.74, N177 1.83, N164 1.89", "N164": "C165 1.47, C163 1.47, Si159 1.89", "N177": "H179 1.02, H180 1.02, Si159 1.83", "H178": "N181 1.16", "N181": "H184 1.01, H183 1.01, H182 1.16, H178 1.16", "H182": "N181 1.16"}, "bader_charges_e": {"Si159": 2.95, "N164": -1.4, "N177": -1.61, "H178": 0.54, "N181": -1.32, "H182": 0.52}, "gap_eV": {"r²SCAN+rVV10": 3.34, "HSE06-D3(BJ)": 3.65}, "dipole_e_Å": 1.21}, {"state": "intermediate 2", "is": "a minimum", "energy_eV": -0.2, "lengths_Å": {"H178–N181": 1.03, "H182–N164": 1.04, "Si159–N177": 1.75, "N181–H182": 1.96, "N177–H178": 2.13, "Si159–N164": 2.12}}, {"state": "the path's end", "is": "a minimum", "energy_eV": -0.62, "lengths_Å": {"H178–N181": 1.02, "H182–N164": 1.02, "Si159–N177": 1.73, "N181–H182": 2.28, "N177–H178": 2.5, "Si159–N164": 3.7}, "bonded_neighbours_Å": {"Si159": "H160 1.47, H161 1.49, N134 1.70, N177 1.73", "N164": "H182 1.02, C163 1.46, C165 1.46", "N177": "H179 1.01, H180 1.02, Si159 1.73", "H178": "N181 1.02", "N181": "H184 1.01, H183 1.01, H178 1.02", "H182": "N164 1.02"}, "bader_charges_e": {"Si159": 2.87, "N164": -1.18, "N177": -1.67, "H178": 0.44, "N181": -1.23, "H182": 0.46}, "gap_eV": {"r²SCAN+rVV10": 3.62, "HSE06-D3(BJ)": 4.03}, "dipole_e_Å": 0.76}, {"state": "the surface after the step", "is": "a minimum", "lengths_Å": {"Si159–N177": 1.71}, "stiff_vibrations_per_cm": [1576, 2145, 2175, 3330, 3498, 3622], "bonded_neighbours_Å": {"Si159": "H161 1.49, H160 1.49, N134 1.70, N177 1.71", "N177": "H179 1.01, H180 1.01, Si159 1.71"}, "bader_charges_e": {"Si159": 2.88, "N177": -1.69}, "gap_eV": {"r²SCAN+rVV10": 3.87, "HSE06-D3(BJ)": 4.3}, "band_edges_from_the_vacuum_eV": {"r²SCAN+rVV10": {"highest_filled": -4.47, "lowest_empty": -0.6}, "HSE06-D3(BJ)": {"highest_filled": -5.08, "lowest_empty": -0.78}}, "dipole_e_Å": 0.57}, {"state": "the first leaving gas", "is": "a molecule of C₄H₁₁N", "lengths_Å": {"H182–N164": 1.02}, "bonded_neighbours_Å": {"N164": "H182 1.02, C165 1.46, C163 1.46", "H182": "N164 1.02"}, "bader_charges_e": {"N164": -1.16, "H182": 0.4}, "homo_lumo_gap_eV": {"r²SCAN+rVV10": 5.1, "HSE06-D3(BJ)": 5.56}}, {"state": "the second leaving gas", "is": "a molecule of NH₃", "lengths_Å": {"H178–N181": 1.01}, "stiff_vibrations_per_cm": [1662, 1665, 3450, 3572, 3573], "bonded_neighbours_Å": {"H178": "N181 1.01", "N181": "H184 1.01, H178 1.01, H183 1.01"}, "bader_charges_e": {"H178": 0.4, "N181": -1.21}, "homo_lumo_gap_eV": {"r²SCAN+rVV10": 6.21, "HSE06-D3(BJ)": 6.75}}]}, "structures": {"about": "Positions in Å of the reacting groups and the atoms that hold them, with the vacuum along +z. The slab is periodic in its plane, so two bonded atoms may be printed a cell apart. The minima and saddles are r²SCAN+rVV10's.", "the path's start": "N134 1.89 8.96 14.48; Si159 2.20 9.50 16.07; H160 3.47 10.25 16.24; H161 2.05 8.35 17.00; C162 2.03 11.38 18.84; C163 1.50 11.78 17.46; N164 1.02 10.68 16.63; C165 -0.26 10.11 17.07; C166 -1.47 10.99 16.82; H167 1.28 10.84 19.42; H168 2.91 10.74 18.73; H169 2.32 12.26 19.41; H170 0.69 12.52 17.58; H171 2.29 12.31 16.91; H172 -0.40 9.16 16.53; H173 -0.22 9.83 18.14; H174 -1.62 11.18 15.76; H175 -1.38 11.96 17.33; H176 -2.37 10.51 17.21; N177 4.41 7.65 15.95; H178 4.63 7.58 16.94; H179 4.21 6.72 15.60; H180 5.25 7.96 15.46; N181 4.11 7.88 19.18; H182 3.27 8.17 18.68; H183 3.83 7.10 19.77; H184 4.35 8.64 19.81", "saddle 1": "N134 1.95 8.90 14.44; Si159 2.54 9.18 16.04; H160 3.68 10.15 15.89; H161 2.00 7.98 16.78; C162 3.08 11.91 18.40; C163 2.07 11.69 17.28; N164 1.68 10.30 17.11; C165 0.50 9.93 17.87; C166 -0.81 10.49 17.32; H167 2.70 11.53 19.35; H168 4.01 11.40 18.17; H169 3.30 12.98 18.54; H170 1.18 12.31 17.47; H171 2.48 12.08 16.34; H172 0.44 8.83 17.87; H173 0.61 10.23 18.93; H174 -0.94 10.22 16.28; H175 -0.83 11.59 17.38; H176 -1.67 10.13 17.90; N177 4.23 7.81 15.95; H178 4.50 7.76 16.93; H179 4.00 6.86 15.63; H180 5.05 8.12 15.41; N181 4.01 8.46 18.99; H182 3.26 9.08 18.68; H183 3.57 7.71 19.51; H184 4.56 9.00 19.66", "saddle 2": "N134 1.81 8.87 14.46; Si159 2.76 8.80 15.92; H160 3.61 10.03 15.55; H161 1.97 7.57 16.46; C162 4.23 11.21 18.03; C163 2.75 11.05 17.69; N164 2.35 9.64 17.55; C165 0.99 9.41 18.07; C166 -0.10 10.17 17.33; H167 4.45 10.81 19.02; H168 4.85 10.69 17.29; H169 4.51 12.27 18.02; H170 2.15 11.51 18.49; H171 2.52 11.62 16.78; H172 0.80 8.34 17.99; H173 0.97 9.67 19.14; H174 -0.06 9.95 16.26; H175 0.01 11.26 17.45; H176 -1.09 9.90 17.71; N177 4.27 7.78 16.05; H178 4.33 7.72 17.54; H179 4.12 6.82 15.71; H180 5.10 8.13 15.57; N181 4.02 7.92 18.65; H182 3.25 8.73 18.37; H183 3.59 7.10 19.07; H184 4.78 8.25 19.24", "the path's end": "N134 1.98 8.91 14.42; Si159 2.46 9.31 16.00; H160 2.70 10.76 16.04; H161 1.43 8.93 17.01; C162 2.08 13.96 17.27; C163 0.68 13.53 17.67; N164 0.51 12.11 17.43; C165 -0.76 11.58 17.93; C166 -1.94 11.95 17.04; H167 2.83 13.41 17.84; H168 2.26 13.77 16.21; H169 2.24 15.03 17.45; H170 0.49 13.80 18.72; H171 -0.05 14.09 17.07; H172 -0.66 10.49 17.96; H173 -0.96 11.91 18.97; H174 -1.80 11.57 16.03; H175 -2.08 13.03 16.98; H176 -2.87 11.52 17.45; N177 3.89 8.52 16.58; H178 3.50 10.03 18.53; H179 3.77 7.57 16.92; H180 4.71 8.53 15.98; N181 2.91 10.61 19.13; H182 1.28 11.61 17.89; H183 2.45 9.97 19.78; H184 3.53 11.18 19.69"}, "run_times": ["search for the lowest product with the learned potential PET-MAD and D3(BJ), 2 runs (184 to 192 atoms): 880 to 1,353 s each on 16 vCPUs (AMD EPYC, Intel Xeon).", "first guesses at the step's saddles with the learned potential PET-MAD and D3(BJ), 2 runs (184 to 192 atoms): 686 to 939 s each on 16 vCPUs (AMD EPYC).", "relaxations with a learned potential, and not DFT, 3 runs (164 to 184 atoms): 37 to 82 s each on one shared H100.", "checks of the proposed structures with the learned potential PET-MAD and D3(BJ), 3 runs (184 to 192 atoms): 96 to 1,492 s each on 8 vCPUs (AMD EPYC, Intel Xeon).", "search for the step's paths with the learned potential PET-MAD and D3(BJ) (184 atoms): 8,474 s on 16 vCPUs (AMD EPYC).", "searches for saddles and their ends with a learned potential, and not DFT, 3 runs (184 atoms): 17 to 282 s each on one shared H100.", "single points of a molecule or a capped cluster in HSE06-D3(BJ), ωB97M-V, r²SCAN+rVV10, in a triple-zeta basis, in PySCF, 9 runs (4 to 29 atoms): 7 to 244 s each on 8 vCPUs (AMD EPYC, Intel Xeon).", "CCSD(T) of a molecule or a capped cluster in a triple-zeta basis, with MP2 in a quadruple-zeta one, in PySCF, 5 runs (21 to 29 atoms): 223 to 1,654 s each on 16 vCPUs (AMD EPYC).", "CCSD(T) of a molecule or a capped cluster in a triple-zeta basis, with MP2 in a quadruple-zeta one, in PySCF, 4 runs (4 to 16 atoms): 6 to 64 s each on 8 vCPUs (AMD EPYC, Intel Xeon)."]}